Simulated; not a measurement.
{"formula": "Zr6Ge2B", "space_group": "P-62m", "property": "electric field gradients and quadrupole couplings", "method": {"name": "r²SCAN", "program": "dft", "known_error": "In our tests on 74 crystals, 83 quadrupole couplings of various elements lay typically 10% from the measured ones, and within 25% four times in five, though small ones can be far off."}, "notes": ["The gradients are for atoms at rest. Vzz is the tensor's principal value of largest size. A coupling is the size of eQVzz/h, for the isotope's tabulated quadrupole moment Q (Stone, IAEA, INDC(NDS)-0833, 2021). A site's number counts its element's sites in the structure's order."], "caution": "Some of these results are doubtful; see the notes after them.", "structure": {"cell": {"a": 7.384, "c": 3.638}, "sites": [["Zr", "3f", 0.2382, 0, 0], ["Zr", "3g", 0.5956, 0, 0.5], ["Ge", "2c", "1/3", "2/3", 0], ["B", "1b", 0, 0, 0.5]], "relaxed_in": "r²SCAN", "starting_structure": "a guess, made by putting other elements into another crystal's structure, and relaxing or resizing it with learned potentials"}, "values": {"sites": {"Zr1": {"Vzz_1e21_V_per_m2": 4.28, "asymmetry": 0.56, "isotope": "91Zr", "quadrupole_coupling_size_MHz": 18.2, "highest_NQR_line_MHz": 5.19}, "Zr2": {"Vzz_1e21_V_per_m2": 2.49, "asymmetry": 0.88, "isotope": "91Zr", "quadrupole_coupling_size_MHz": 10.6, "highest_NQR_line_MHz": 2.86}, "Ge": {"Vzz_1e21_V_per_m2": 6.01, "asymmetry": 0.0, "isotope": "73Ge", "quadrupole_coupling_size_MHz": 28.5, "highest_NQR_line_MHz": 4.75}, "B": {"Vzz_1e21_V_per_m2": -0.83, "asymmetry": 0.0, "Vzz_axis": "along c", "isotope": "11B", "quadrupole_coupling_size_MHz": 0.815, "highest_NQR_line_MHz": 0.408}}}, "ground_state": {"method": "r²SCAN", "program": "dft", "energy_above_hull_meV_per_atom": 39, "magnetic_order": "none"}, "notes_on_the_results": {"notes": ["By Löwdin's projections, B's p orbital along the axis of Vzz holds 0.95 electrons, and the two across it 0.91 each on average. These counts move charge from anions to cations, so they compare only between sites with like neighbours, and to about 0.03 electron. In our tests an imbalance of under 0.2 electron followed the gradient poorly.", "At Zr1, Zr2 and Ge, a coarser mesh of k-points may change the gradient by up to a quarter, or by 0.04 × 10²¹ V/m² where it is small.", "Where the asymmetry is near 1, Vzz's sign and axis say little."]}, "run_times": {"this_property": ["r²SCAN single point with electric field gradients (9 atoms, 2,662 k-points): 16 s on 16 vCPUs (AMD EPYC).", "r²SCAN single point with electric field gradients (9 atoms, 1,458 k-points): 32 s on 4 vCPUs (AMD EPYC).", "r²SCAN single point (9 atoms, 686 k-points): 30 s on 4 vCPUs (AMD EPYC).", "Together these used 8.4 vCPU-minutes."]}}